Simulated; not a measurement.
{"formula": "Na6OTe2", "space_group": "P-3m1", "property": "band gap", "method": {"name": "HSE06, without phonons or spin–orbit coupling, but for the values that name the coupling", "program": "dft", "known_error": "In our tests on 150 semiconductors to which it gave 1 to 4 eV, HSE06 missed the measured gap by 0.3 eV on average, and was up to about 1 eV too narrow in ionic ones."}, "notes": ["The change that spin–orbit coupling makes to the gap is from HSE06 made self-consistent with it.", "In our tests on 16 gaps under 4 eV, HSE06 with the coupling was 0.2 eV narrower than measured on average, and it can be 1 eV narrower in an ionic crystal."], "structure": {"cell": {"a": 6.813, "c": 5.204}, "sites": [["Na", "6i", 0.1665, 0.8335, 0.2185], ["O", "1a", 0, 0, 0], ["Te", "2d", "1/3", "2/3", 0.7217]], "relaxed_in": "r²SCAN", "starting_structure": "a calculated one from the Alexandria database"}, "values": {"band_gap_eV": 2.25, "gap_type": "indirect", "valence_top_at": "K", "conduction_bottom_at": "Γ", "least_direct_gap_eV": 2.41, "least_direct_gap_at": "Γ", "band_gap_with_spin_orbit_eV": 2.18, "least_direct_gap_with_spin_orbit_eV": 2.22}, "ground_state": {"method": "r²SCAN", "program": "dft", "energy_above_hull_meV_per_atom": 22, "band_gap_eV": 2.01, "band_gap_with_spin_orbit_eV": 1.91, "magnetic_order": "none"}, "run_times": {"this_property": ["HSE06 single point with band energies (9 atoms, 60 k-points, bands at 3 k-points): 29 s on 16 vCPUs (Intel Xeon).", "HSE06 single point (9 atoms, 36 k-points): 6 s on 16 vCPUs (Intel Xeon).", "HSE06+SOC single point (9 atoms, 36 k-points): 55 s on 16 vCPUs (Intel Xeon).", "Together these used 24 vCPU-minutes."]}}